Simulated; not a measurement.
{"step": "SiCl3CH2CHCH2* → SiCl2CH2CHCH2* + Cl*", "face": "NiSi(010)", "about": "Part of a network of reactions for the thermal atomic layer deposition of NiSi on itself. The slab was cut from the crystal at rev-vdW-DF2's lattice (a = 5.156, b = 3.364, c = 5.600 Å), and is 6.7 Å thick, with its lowest 40% of atoms held and Ni and Si outermost. In rev-vdW-DF2 its surface energy is 16% above that of the lowest face that was tried, (111), at chemical potentials midway between those of the film's equilibria with its two neighbouring solids. In rev-vdW-DF2's tests of this slab with Cl, CO and an adatom, a finer k-mesh than the energies' moved an energy of adsorption by up to 0.01 eV (0.9%), a wider cell (where the site was the same) by 0.05 eV (3.9%), and more held layers by 0.03 eV (2.3%), where the percentages are of those energies' mean size. Large adsorbates in the wide cell also shift the top atoms sideways, by up to 0.5 Å, which those tests don't cover. ", "method": "Plane-wave PAW DFT in our DFT code. rev-vdW-DF2 made the structures and vibrations, from starts that learned potentials proposed, and r²SCAN+rVV10, optB88-vdW and RPBE are single points on those structures. optB88-vdW is close kin to rev-vdW-DF2, so their agreement shows little, and RPBE has no dispersion, so it binds large fragments too weakly. A star marks what is adsorbed. Each fragment is alone in its cell on a clean face, where a film that grows is crowded and rough. Energies are electronic, with no zero-point energy unless they say so. The slab is Ni40Si40, with its lowest 32 atoms held, in a cell of 1.16 nm² by 25 Å, with a dipole correction. Its k-mesh is 2×2 shifted for structures and 3×3 shifted for energies, which are extrapolated from a Gaussian smearing of 0.2 eV. Each energy had a search for lower electronic states. rev-vdW-DF2's also tested for a magnet, and the other methods have spin only where it found one. Wavenumbers are with the slab held still, so by the reduced mass the stretch of a bond to one of its atoms is too low, by up to about half where that atom is much the lighter. Reactants and products are each at their lowest found, and apart, from runs that aren't among those timed here. For a metal complex that any cycle doses, a whole silane, H2, O2, O3 and N2O, that is only among the forms in which it lands from the gas. Free molecules and solids were relaxed in rev-vdW-DF2 too, in cells and meshes of their own, and each method has one cutoff for them and the slab. Atoms count as bonded within 1.22 times the sum of their covalent radii plus 0.1 Å, and hollows of different stacking aren't told apart.", "search": "The learned potential PET-MAD began 18 scans and 40 guesses with the bonds half made, and refined the lowest, which it also tried at 24 other places. Another learned potential climbed from 32 copies of the lowest tops. DFT tried 4 of the lowest paths, and a lower one may exist. Moves between sites and conformers are taken to be faster than the step. One calculator jumped between all these structures, which is the likely cause of any warning on its trajectory's energy.", "known_errors": ["Against 15 barriers of small molecules on Ru, Rh, Ir and NiAl, derived from measurements (three are those of functionals that match molecular beams, one of them RPBE), the mean absolute error was 0.41 eV (46% of the mean size) in rev-vdW-DF2, 0.50 (55%) in r²SCAN+rVV10, 0.35 (39%) in optB88-vdW and 0.16 (18%) in RPBE. On average rev-vdW-DF2 put the 7 from the gas 0.56 eV (77%) too low, the 5 splittings on the surface 0.29 eV (31%) too low and the 3 recombinations 0.28 eV (22%) too high. In rev-vdW-DF2, 29 differences between them of over 0.2 eV (0.87 on average) were 58% off, and 86% had the right sign. So rev-vdW-DF2 missed our pass mark (0.2 eV and 25%, with differences under 50% off and 85% right in sign). RPBE met it. Trends between faces are barely tested. No measured case had a halogen, a precursor or a large ligand, or was on Mo or a silicide.", "A random 162 steps were searched again on PET-MAD alone, about three times as hard and from another seed. In rev-vdW-DF2 its top was over 0.1 eV lower (about 14% of a typical barrier) in 24, and that much higher in 11. Only 10 of the lower ones were converged saddles that lead to the products, and those were at most 0.5 eV lower.", "As a test of the program alone, VASP made r²SCAN+rVV10 single points on the same structures for 1099 steps of smaller fragments without spin. Its barriers differed from our DFT code's by a mean 0.004 eV (0.6% of their mean size), and by at most 0.03."], "outcome": "The top is a saddle that was converged on DFT's forces, with a negative curvature along its mode. DFT relaxations from its two sides gave the structures before and after it. Those could stop at 0.05 eV/Å, so either may be a shelf and no true minimum. The saddle's mode hardly changes the reacting Si–Cl distance, so it's mainly another motion, such as a turn, a slide or an approach to the slab.", "top_above_the_reactants_eV": {"rev-vdW-DF2": 0.47, "r²SCAN+rVV10": 0.52, "optB88-vdW": 0.52, "RPBE": 0.78, "range": "0.31 eV, 54% of their mean size (0.05 eV without RPBE)"}, "top_above_the_free_molecule_eV": {"rev-vdW-DF2": -1.61, "r²SCAN+rVV10": -1.98, "optB88-vdW": -1.59, "RPBE": 0.07, "range": "2.05 eV, 156% of their mean size (0.39 eV without RPBE)", "signs": "differ, but only by RPBE's"}, "reaction_energy_eV": {"rev-vdW-DF2": -1.07, "r²SCAN+rVV10": -1.27, "optB88-vdW": -1.02, "RPBE": -0.73, "range": "0.54 eV, 53% of their mean size (0.25 eV without RPBE)", "signs": "agree"}, "rates": {"about": "By transition-state theory, at kT/h over the highest in free energy of the top and the two sides, with no tunnelling, diffusion or count of equivalent paths. Where two fragments meet, a constant is per site, and is to be multiplied by both coverages. The adsorbate's atoms vibrate harmonically on a rigid slab, with imaginary modes and those under 50 cm⁻¹ raised to that, which understates the entropy of what is loosely bound.", "°C": [200, 300, 400], "forward": {"rev-vdW-DF2_zero_point_change_to_the_top_eV": -0.03, "rev-vdW-DF2_prefactor_over_the_top_at_300_°C_per_s": "1.2e+12", "log10_rate_constant_per_s": {"rev-vdW-DF2": [7.4, 8.2, 8.8], "r²SCAN+rVV10": [6.9, 7.9, 8.5], "optB88-vdW": [6.9, 7.9, 8.5], "RPBE": [4.1, 5.5, 6.5], "range": [3.3, 2.7, 2.3], "range_without_RPBE": [0.5, 0.3, 0.3]}}, "backward": {"rev-vdW-DF2_zero_point_change_to_the_top_eV": -0.01, "rev-vdW-DF2_prefactor_over_the_top_at_300_°C_per_s": "2.2e+12", "log10_rate_constant_per_s": {"rev-vdW-DF2": [-4.0, -1.2, 0.8], "r²SCAN+rVV10": [-6.5, -3.2, -0.9], "optB88-vdW": [-3.9, -1.1, 0.9], "RPBE": [-3.6, -0.8, 1.1], "range": [2.9, 2.4, 2.0], "range_without_RPBE": [2.6, 2.1, 1.8]}}, "from_the_gas": {"about": "Of an ideal gas that is trapped at every collision, and then either leaves or takes this step, on 15 sites a nm².", "collisions_per_site_and_s_at_10_Pa": [6100.0, 5500.0, 5100.0], "log10_chance_per_collision": {"rev-vdW-DF2": [0.0, 0.0, 0.0], "r²SCAN+rVV10": [0.0, 0.0, 0.0], "optB88-vdW": [0.0, 0.0, 0.0], "RPBE": [-8.4, -8.2, -8.0], "range": [8.4, 8.2, 8.0], "range_without_RPBE": [0.0, 0.0, 0.0]}}}, "in_rev-vdW-DF2": {"apart": {"SiCl3CH2CHCH2*": "C to 1 Si (×2); Cl to 1 Ni", "SiCl2CH2CHCH2*": "C to 1 Si (×2); Si to 1 Si; Cl to 1 Ni", "Cl*": "Cl to 1 Si"}, "along_the_path": {"before": {"eV_against_the_top_on_the_structures_mesh": -0.34, "parting_Si9–Cl10_Å": 2.05, "bonded": "C to 1 Si (×2)"}, "top": {"eV_against_the_top_on_the_structures_mesh": 0.0, "parting_Si9–Cl10_Å": 2.1, "bonded": "C to 1 Si (×2); Si to 1 Si; Cl to 1 Ni"}, "after": {"eV_against_the_top_on_the_structures_mesh": -0.92, "parting_Si9–Cl10_Å": 3.52, "bonded": "C to 1 Si (×2); Si to 1 Si; Cl to 2 Ni; Cl to 1 Ni"}}, "at_the_top": {"bonds_to_the_slab_Å": {"C1–Si(s)": [1.93], "C4–Si(s)": [1.96], "Si9–Si(s)": [2.8], "Cl12–Ni(s)": [2.4]}, "own_bonds_Å": {"C1–C4": 1.54, "C4–C6": 1.53, "C6–Si9": 1.9, "Si9–Cl10": 2.1, "Si9–Cl11": 2.12, "Si9–Cl12": 2.19}, "bader_charge_e": -1.4, "bader_charges_e": {"C1": -0.63, "C4": -0.57, "C6": -0.66, "Si9": 2.49, "Cl10": -0.72, "Cl11": -0.73, "Cl12": -0.68}, "work_function_eV": {"clean": 5.01, "with_it": 5.25}, "d_band_centre_of_the_bonded_atoms_when_clean_eV": -1.77, "largest_move_of_a_slab_atom_Å": 0.18, "wavenumbers_cm-1": "76i 43 57 63 83 132 155 183 220 239 258 305 336 407 430 455 500 561 670 728 778 902 983 992 1050 1102 1146 1174 1254 1352 1375 2734 2896 2908 2925 2958", "structure_Å": "C1 0.00 0.00 1.72; H2 0.91 -0.63 1.74; H3 -0.62 -0.29 2.59; C4 0.38 1.50 1.81; H5 1.23 1.59 2.51; C6 -0.79 2.32 2.34; H7 -1.19 1.88 3.27; H8 -1.64 2.35 1.61; Si9 -0.28 4.10 2.77; Cl10 -1.65 5.66 3.07; Cl11 0.25 3.83 4.80; Cl12 1.79 4.58 2.21; Si(s) -0.96 -0.32 0.08; Si(s) 1.11 2.11 0.10; Si(s) -0.94 4.67 0.11; Ni(s) 2.62 3.89 0.07"}}, "notes": ["SiCl3CH2CHCH2* is taken as it lands from the gas, with no full bond from its Si to the slab. A form with one may be much lower, and may be the one in which it lands on another face."], "run_times": ["a search for a fragment's poses with the learned potential PET-MAD (92 atoms): 962 s on 16 vCPUs (AMD EPYC).", "a search for a step's saddles with the learned potential PET-MAD (92 atoms): 1,505 s on 16 vCPUs (Intel Xeon).", "rev-vdW-DF2 search for a saddle and its ends in our DFT code, with the learned potential PET-MAD choosing the steps, 2 runs (92 atoms): 411 to 934 s each on 16 vCPUs (AMD EPYC, Intel Xeon).", "rev-vdW-DF2 relaxation of a slab in our DFT code (80 atoms): 40 s on 16 vCPUs (Intel Xeon).", "rev-vdW-DF2 single point on a slab in our DFT code, with a search for lower electronic states, 3 runs (80 to 92 atoms): 38 to 545 s each on 16 vCPUs (AMD EPYC, Intel Xeon).", "r²SCAN+rVV10 single point on a slab in our DFT code, with a search for lower electronic states, 2 runs (80 to 92 atoms): 477 to 554 s each on 16 vCPUs (Intel Xeon).", "optB88-vdW single point on a slab in our DFT code, with a search for lower electronic states, 2 runs (80 to 92 atoms): 35 to 72 s each on 16 vCPUs (AMD EPYC).", "RPBE single point on a slab in our DFT code, with a search for lower electronic states, 2 runs (80 to 92 atoms): 28 to 61 s each on 16 vCPUs (AMD EPYC).", "searches for saddles and their ends with a learned potential, and not DFT (92 atoms): 32 s on one shared H100.", "rev-vdW-DF2 force constants of an adsorbate by finite differences in our DFT code, 2 runs (92 atoms): 758 to 1,006 s each on 16 vCPUs (AMD EPYC, Intel Xeon)."]}